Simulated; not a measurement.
{"defect": "a vacancy of As", "passivant": "H", "place": "7.9 Å into the In₀.₅Ga₀.₅As from interface 1, the upper cation-terminated (001) face of In₀.₅Ga₀.₅As under Al₂O₃", "stack": "Al₂O₃ on cation-terminated In₀.₅Ga₀.₅As(001)", "series": ["the passivants of one As vacancy (at As57, a vacancy of As) in a stack of Al₂O₃ on cation-terminated In₀.₅Ga₀.₅As(001), by the passivant", "H at the As vacancy of In₀.₅Ga₀.₅As in a stack of Al₂O₃ on cation-terminated In₀.₅Ga₀.₅As(001), by its depth at interface 1, the upper cation-terminated (001) face of In₀.₅Ga₀.₅As under Al₂O₃"], "model": "The clean cell has 262 atoms and is 11.8 × 11.7 Å in the plane. It repeats 19 Å of In₀.₅Ga₀.₅As and 13 Å of amorphous Al₂O₃, with no vacuum. The cell is a periodic stack of 19 Å of In₀.₅Ga₀.₅As(001), at its own r²SCAN lattice in the plane, and 13 Å of amorphous Al₂O₃, of about 3.2 g/cm³. The alloy is ordered, with In and Ga in alternate planes that are normal to the interface. The channel's two faces have 19 In–O, 14 Ga–O and 2 Ga–H bonds. The film has just enough oxygen to close every shell. The learned potentials NEP89 and PET-MAD melted the film and cooled it over about 140 ps, with restraints that kept the faces' chosen bonds, the layers and a small dipole, and kept it from crystallising. It was chosen from several such quenches for a clean gap and a weak field in the channel, in r²SCAN. r²SCAN made and undid 12 defects in it, to let it settle, and relaxed its atoms and its period. A real interface has many local structures, and this is only one model. The disorder of so small a cell leaves a built-in field of about 0.5 V/nm in the film, in HSE06, which shifts its levels with depth.", "method": "Plane-wave PAW DFT in our DFT code, with waves that fade out about a cutoff of 510 eV and end at 561, the one k-point (¼, ¼, ¼) and 0.01 eV of Gaussian smearing. The meta-GGA r²SCAN and the screened hybrid HSE06 each relaxed all the atoms, at a fixed lattice. The learned potential PET-MAD, which knows no charge, relaxed 70 starts of the bare defect and 40 with the passivant, and proposed their forms. Rough neutral single points, and then the relaxed states' orbitals, suggested which charges could be stable with the Fermi level between about -0.3 and 1.1 eV on HSE06's scale below. No charge past ±4 was tried, nor past ±2 in a cell that differs from the clean one only by an O atom or an added H. r²SCAN relaxed the likeliest forms, and any that were built by rule, with the charge +3, +2, +1, 0, −1, −2, −3 or −4 when bare and +2, +1 or 0 with the passivant. In each charge that the bare defect or the passivated one held, it also relaxed any new form among the lowest two that another learned potential found from those forms and 32 or more distortions. For the bare and the passivated defect that search had two rounds, whose starts and forms are counted together, repeats included. The second had more and other distortions, and handed up to twice as many forms to r²SCAN. Since the first binding energies suggested that the two cells had settled differently, each was then also started from the other's stable states, with the passivant taken out or put in as ions. HSE06 relaxed the lowest of them, and further starts. Each charge's lowest state was then solved again with a free spin and a search for lower electronic states. A charge counts only if it stays at the defect, and its periodic images are removed by this study's own solution of Komsa and Pasquarello's model for layered dielectrics. The single points are only of the charges that HSE06 holds. So small a cell can't show a shallow level. A layer's band edges are calculated apart, in the same functional on a k-mesh, and lined up by the potential at its inner atoms. They are the bulk material's, and lack a thin layer's confinement, though a monolayer's are those of the lone sheet. A crystal's have r²SCAN's shift from spin–orbit coupling, which nothing else has, and a glass's lie in the tails of its bands. No energy has vibrations or temperature.", "known_errors": "Against 10 measured activation energies of H₂'s reaction with dangling bonds and of the H's loss, with zero-point terms, HSE06 was 0.35 eV off on average (16% of their size). That missed our marks, but beat predicting no change between like cases. The others' mean misses were: HISS 0.36 eV (17%), r²SCAN 0.39 eV (18%). At the Si and Ge of a channel, its barriers counted from H₂ in the gas were on average 0.33 eV too low (21%), and its energies to free an H atom 0.48 eV too high (18%). Some of the measured barriers count from H₂ dissolved in the oxide, which could move that first error by 0.1 eV (6%) either way. Those are all in Si, SiGe, SiC or SiO₂, and no other material's, passivant's or step's energy was checked. r²SCAN's anharmonic X–H stretches were on average 2.6% from 12 measured ones, some of them on free surfaces. That failed our check, as it did no better between like cases than predicting no change. Against 10 measured levels of dangling bonds at Si and SiC under SiO₂, HSE06 was 0.58 eV off on average (28% of the gap). That failed our check, as it did no better between like cases than predicting no change. On Si its +1/0 levels were on average 0.31 eV too low (28%), and its 0/−1 levels 0.13 eV too high (12%). On SiC those of a C adatom over a second-layer C, which may not be the measured centre, were 2.01 eV too high (62%). Against 46 measured levels of main-group defects in bulk crystals, placed in the middle of such stacks' channels, HSE06 gave a value for 43, and was 0.13 eV off on average (7% of the gap). That missed our marks, but beat predicting no change between like cases. Against 24 measured levels of transition metals placed likewise, HSE06 was 0.18 eV off on average (13% of the gap). That passed our check. Against 9 measured levels in insulators, which are less surely assigned, HSE06 gave a value for 7, and was 0.54 eV off on average (8% of the insulator's calculated gap), mostly too low. That missed our marks, but beat predicting no change between like cases. Against 36 measured valence offsets at insulators, HSE06 was 0.73 eV off on average (36% of their size), mostly too low. That missed our marks, but beat predicting no change between like cases. HSE06's isotropic hyperfine couplings were a median of 22% from 9 measured ones. That missed our marks, but beat predicting no change between like cases. This stack's HSE06 barrier for holes from In₀.₅Ga₀.₅As into amorphous Al₂O₃, as a mean over its interfaces, is 0.50 eV (19%) under one laboratory's measurement. This stack's HSE06 barrier for electrons from the valence edge of In₀.₅Ga₀.₅As into amorphous Al₂O₃, as a mean over its interfaces, is 0.08 eV (2%) under the median of 2 laboratories' measurements. A 4×4 k-mesh moved r²SCAN's formation energies of seven defects by up to 0.03 eV (about 1%) in a stack on Si that is 12 Å wide, and a Si vacancy's by 0.18 eV (about 5%) in one of 11 Å. The search for forms had one round unless the method says two, and it can miss a lower one, above all in a glass. After one round, a harder search put some charge over 0.1 eV lower in r²SCAN in 18 of 70 random defects, by 0.55 eV on average (19% of those formation energies) and up to 1.3. After two, a third round did so in 8 of 50 others, by 0.47 eV on average (23% of those formation energies) and up to 1.0. A state with fewer than two unpaired electrons had our DFT code's light search for lower electronic states, and its standard one lowered none of 180 such states. In 139 defects, VASP's r²SCAN levels on the same structures differed by 0.02 eV on average (0.8% of the first layer's HSE06 gap). In 73 cases drawn at random, a wider search from another seed found a passivated form over 0.1 eV lower in r²SCAN for 21, by up to 3.44 eV (74% of its binding energy). In 69 cases, VASP's r²SCAN binding energy on the same structures differed by 0.03 eV on average (0.5%).", "notes": ["The lone interstitial: In HSE06's charge +1 it brings the new bond As58–H263.", "At a level outside the gap of In₀.₅Ga₀.₅As, one of the two charges would in time give its carrier to those bands. It stays at the defect here, since this thin cell's gap is wider or its own atoms hold it.", "Bare: In HSE06's charge −3 a neighbouring In has moved into the vacant site and left its own, which makes another defect. So a level between such a charge and another joins two different defects.", "Bare: In a separate study of the same states, a cell of twice the area moved HSE06's level +1/−1 by +0.12 eV (23% of the gap), 0/−1 by +0.15 eV (30% of the gap) and −1/−2 by -0.13 eV (25% of the gap). So the levels aren't converged to better than that."], "conventions": "Edges, levels and orbitals count from each functional's own valence edge of In₀.₅Ga₀.₅As, where that layer comes nearest to the bare defect, though a lone interstitial inside that layer counts from the edge at its own place. A built-in field makes that edge vary with depth, which moves any energy that changes the charge. A binding energy is what it takes to remove the passivant, and a reaction energy is negative where passivation gives energy off. An energy at an edge or at mid-gap has the Fermi level there in In₀.₅Ga₀.₅As, and each defect in its lowest held charge. Atoms keep their numbers in the clean stack, added ones follow those, and z runs across the layers. Each near atom is at its periodic image nearest the defect, so a bond may cross the cell's edge. An IAO charge is an atom's charge in our DFT code's intrinsic atomic orbitals.", "band_edges_eV": {"HSE06": {"In₀.₅Ga₀.₅As": {"valence": 0.0, "conduction": 0.52}, "amorphous Al₂O₃": {"valence": -2.41, "conduction": 3.03}}, "HISS": {"In₀.₅Ga₀.₅As": {"valence": 0.0, "conduction": 0.84}, "amorphous Al₂O₃": {"valence": -2.92, "conduction": 3.59}}, "TASK": {"In₀.₅Ga₀.₅As": {"valence": 0.0, "conduction": 0.83}, "amorphous Al₂O₃": {"valence": -1.95, "conduction": 4.17}}, "r²SCAN": {"In₀.₅Ga₀.₅As": {"valence": 0.0, "conduction": 0.19}, "amorphous Al₂O₃": {"valence": -1.79, "conduction": 2.59}}, "G₀W₀ from HSE06, in the bulk crystal, on HSE06's scale, with no like correction to the defect's levels": {"known_error": "G₀W₀'s edges aren't shown to be better than the hybrids'. It has no vertex terms or vibrations, its gap of Si is 1.41 eV, or 26% over the 1.12 measured at room temperature, and a start from r²SCAN made seven crystals' gaps 6 to 15% narrower.", "In₀.₅Ga₀.₅As": {"valence": -0.53, "conduction": 0.14}}}, "binding_energy_eV": {"against a free H atom": {"with both in charge +1": {"HSE06": 1.9, "HISS": 1.97, "r²SCAN": 2.03}, "with both in charge 0": {"HSE06": 2.82, "HISS": 2.94, "r²SCAN": 2.88}, "at the valence edge": {"HSE06": 2.32, "HISS": 2.56, "r²SCAN": 2.39}, "at mid-gap": {"HSE06": 2.33, "HISS": 2.39, "r²SCAN": 2.48}, "at the conduction edge": {"HSE06": 2.59, "HISS": 2.81, "r²SCAN": 2.58}}, "against interstitial H, as found at one place 7.3 Å into the In₀.₅Ga₀.₅As": {"at the valence edge, where HSE06 gives that the charge +1": {"HSE06": 0.71, "r²SCAN": 0.89}, "at mid-gap, where HSE06 gives that the charge +1": {"HSE06": 0.98, "r²SCAN": 1.08}, "at the conduction edge, where HSE06 gives that the charge +1": {"HSE06": 1.5, "r²SCAN": 1.27}}}, "reaction_energy_at_mid-gap_eV": {"exchanging atoms with H₂ molecules": {"HSE06": -0.06, "HISS": -0.13, "r²SCAN": -0.15}}, "effect on the gap of In₀.₅Ga₀.₅As": {"bare, it has the charge +1 across the gap, as a fixed charge or an ionised donor; with the passivant, it has a deep level in the gap": ["HSE06", "HISS"], "bare, it has a deep level in the gap; with the passivant, it is neutral across the gap": ["TASK"], "bare, it has the charge +1 across the gap, as a fixed charge or an ionised donor; with the passivant, it is neutral across the gap": ["r²SCAN"]}, "lowest_held_charges_as_the_Fermi_level_rises_through_that_gap": {"bare": {"HSE06": ["+1"], "HISS": ["+1"], "TASK": ["+1", "0", "−1"], "r²SCAN": ["+1"]}, "passivated": {"HSE06": ["+2", "0"], "HISS": ["+2", "0"], "TASK": ["0"], "r²SCAN": ["0"]}}, "charge_transition_levels_eV": {"bare": {"+1/0, which are never the lowest together in HSE06": {"HSE06": 0.76, "HISS": 0.97, "TASK": 0.62, "r²SCAN": 0.49}, "−1/−3": {"HSE06": 1.07, "HISS": 1.27, "TASK": 0.98}, "−2/−3, which are never the lowest together in HSE06": {"HSE06": 0.98, "HISS": 1.14, "TASK": 0.9, "r²SCAN": 0.79}}, "passivated": {"+2/+1, which are never the lowest together in HSE06": {"HSE06": 0.42, "HISS": 0.59, "TASK": 0.19, "r²SCAN": 0.16}, "+2/0": {"HSE06": 0.13, "HISS": 0.29, "TASK": -0.08, "r²SCAN": -0.1}, "+1/0, which are never the lowest together in HSE06": {"HSE06": -0.16, "HISS": -0.01, "TASK": -0.35, "r²SCAN": -0.35}}}, "agreement_of_the_functionals": {"spread_of_the_binding_energy_at_mid-gap": "0.15 eV, or 6% of HSE06's binding energy", "all_give_the_reaction_with_the_elements_one_sign": true}, "bare_at_mid-gap_in_HSE06": [{"charge": "+1", "net_spin_moment_mu_B": 0, "atoms": [{"atom": "Ga66", "bonds_angstrom": {"As73": 2.399, "As58": 2.417, "As74": 2.417}, "bond_angles_degrees": [116.0, 118.3, 118.4], "iao_charge": 0.2, "iao_charge_in_the_clean_stack": 0.1}, {"atom": "Ga52", "bonds_angstrom": {"As42": 2.403, "As43": 2.409, "As60": 2.414}, "bond_angles_degrees": [117.8, 118.0, 119.6], "iao_charge": 0.23, "iao_charge_in_the_clean_stack": 0.1}, {"atom": "In67", "bonds_angstrom": {"As78": 2.671, "As64": 2.684, "As75": 2.744, "In49": 3.066}, "bond_angles_degrees": [98.6, 99.3, 99.9, 100.3, 101.4, 149.2], "iao_charge": 0.12, "iao_charge_in_the_clean_stack": 0.24}, {"atom": "In49", "bonds_angstrom": {"As62": 2.673, "As46": 2.683, "As41": 2.74, "In67": 3.066}, "bond_angles_degrees": [98.9, 99.4, 100.0, 100.8, 101.3, 148.3], "iao_charge": 0.13, "iao_charge_in_the_clean_stack": 0.24}], "distances_across_the_defect_angstrom": {"In67–In49": 3.07, "Ga66–In49": 4.22, "Ga66–In67": 4.23, "Ga52–In49": 4.33, "Ga52–In67": 4.36, "Ga66–Ga52": 5.02}, "new_bonds_angstrom": {"In49–In67": 3.07}, "largest_move_of_a_host_atom_angstrom": {"within 5 Å": 0.57, "beyond": 0.2}, "localised_orbitals": [{"eV": 1.12, "spin": "both", "filling": 0.0, "share_on_the_near_atoms": 0.46, "largest_shares": {"Ga52": 0.1, "In49": 0.08, "In67": 0.07, "Ga66": 0.04}}, {"eV": 1.32, "spin": "both", "filling": 0.0, "share_on_the_near_atoms": 0.39, "largest_shares": {"Ga52": 0.1, "In49": 0.07, "In67": 0.05, "Ga88": 0.03}}, {"eV": 1.61, "spin": "both", "filling": 0.0, "share_on_the_near_atoms": 0.45, "largest_shares": {"Ga66": 0.15, "In67": 0.04, "In49": 0.04, "As58": 0.04}}], "included_correction_for_periodic_images_eV": 0.06}], "passivated_in_HSE06": [{"charge": "+2", "net_spin_moment_mu_B": 0, "atoms": [{"atom": "H263", "bonds_angstrom": {"In67": 2.007, "In49": 2.03}, "bond_angles_degrees": [142.9], "iao_charge": -0.17}], "new_bonds_angstrom": {"In49–H263": 2.03, "In67–H263": 2.01}, "largest_move_of_a_host_atom_angstrom": {"within 5 Å": 0.61, "beyond": 0.14}, "included_correction_for_periodic_images_eV": 0.22}, {"charge": "+1", "net_spin_moment_mu_B": 1, "atoms": [{"atom": "H263", "bonds_angstrom": {"Ga52": 1.614}, "iao_charge": -0.13}], "new_bonds_angstrom": {"Ga52–H263": 1.61}, "largest_move_of_a_host_atom_angstrom": {"within 5 Å": 0.53, "beyond": 0.14}, "hirshfeld_spins": {"In67": 0.21, "In49": 0.21, "As78": 0.06, "As62": 0.05}, "hyperfine_couplings_MHz": [{"atom": "In67", "isotope": "In-115", "isotropic": 878.0, "principal_values": [808.5, 816.8, 1008.6]}, {"atom": "In49", "isotope": "In-115", "isotropic": 753.9, "principal_values": [686.1, 693.3, 882.2]}, {"atom": "Ga52", "isotope": "Ga-69", "isotropic": 337.9, "principal_values": [321.9, 322.2, 369.7]}, {"atom": "As78", "isotope": "As-75", "isotropic": 66.0, "principal_values": [45.5, 48.2, 104.2]}], "localised_orbitals": [{"eV": -0.3, "spin": "up", "filling": 1.0, "share_on_the_near_atoms": 0.54, "largest_shares": {"In67": 0.14, "In49": 0.14, "H263": 0.08, "As78": 0.05}}, {"eV": 0.4, "spin": "down", "filling": 0.0, "share_on_the_near_atoms": 0.59, "largest_shares": {"In67": 0.16, "In49": 0.15, "H263": 0.09, "As78": 0.05}}, {"eV": 1.1, "spin": "up", "filling": 0.0, "share_on_the_near_atoms": 0.49, "largest_shares": {"In49": 0.14, "In67": 0.12, "H263": 0.05, "As41": 0.04}}], "included_correction_for_periodic_images_eV": 0.05}, {"charge": "0", "net_spin_moment_mu_B": 0, "atoms": [{"atom": "H263", "bonds_angstrom": {"Ga52": 1.571}, "iao_charge": -0.13}], "new_bonds_angstrom": {"In49–In67": 3.0, "Ga52–H263": 1.57}, "largest_move_of_a_host_atom_angstrom": {"within 5 Å": 0.62, "beyond": 0.23}, "included_correction_for_periodic_images_eV": 0.0, "near_atoms_angstrom": {"H263": [0.0, 0.0, 0.0], "Ga52": [0.91, 0.85, -0.96], "In67": [-2.1, 0.28, 1.68], "In49": [-2.11, -1.82, -0.45], "As60": [2.27, 2.24, 0.53], "As42": [2.24, -0.65, -2.38], "As43": [-0.52, 2.28, -2.39], "Ga66": [1.06, -2.48, 2.3], "As75": [-0.64, 2.0, 3.31], "As41": [-0.59, -3.39, -2.14], "Ga68": [0.76, 3.58, 1.95], "As74": [2.23, -0.72, 3.48], "As64": [-3.67, 2.15, 0.57], "As58": [2.23, -3.65, 0.54], "In51": [-2.16, 3.69, -0.92], "As46": [-3.67, -0.68, -2.32], "Ga34": [0.83, -2.12, -3.78]}}], "hydrogen's_vibrations_in_r²SCAN": {"charge": "0", "stretches_with_only_that_bond's_atoms_moving_per_cm": [{"bond": "Ga52–H263", "length_angstrom": 1.566, "with_H": {"harmonic": 1845, "anharmonic_fundamental": 1765}, "with_D": {"harmonic": 1314, "anharmonic_fundamental": 1274}}], "harmonic_modes_of_its_H_with_all_other_atoms_held_per_cm": [488, 509, 1835], "their_zero_point_energy_eV": {"H": 0.176, "D": 0.124}}, "higher_forms_with_the_passivant": {"charge +2": {"r²SCAN": [{"eV_higher": 0.04, "net_spin_moment_mu_B": 0, "new_bonds_angstrom": {"Ga66–H263": 1.61}}, {"eV_higher": 0.12, "net_spin_moment_mu_B": 0, "new_bonds_angstrom": {"Ga52–H263": 1.61}}]}, "charge +1": {"HSE06": [{"eV_higher": 0.32, "net_spin_moment_mu_B": 1, "new_bonds_angstrom": {"In49–H263": 1.85, "In67–H263": 2.14}}], "r²SCAN": [{"eV_higher": 0.04, "net_spin_moment_mu_B": 1, "new_bonds_angstrom": {"Ga66–H263": 1.6}}, {"eV_higher": 0.33, "net_spin_moment_mu_B": 1, "new_bonds_angstrom": {"In49–H263": 1.87, "In67–H263": 2.08}}]}, "charge 0": {"r²SCAN": [{"eV_higher": 0.19, "net_spin_moment_mu_B": 0, "new_bonds_angstrom": {"In49–In67": 2.97, "Ga66–H263": 1.56}}, {"eV_higher": 0.63, "net_spin_moment_mu_B": 0, "new_bonds_angstrom": {"In49–H263": 1.83, "Ga52–In67": 2.87, "In67–H263": 2.06}}, {"eV_higher": 0.79, "net_spin_moment_mu_B": 0, "new_bonds_angstrom": {"In49–Ga52": 2.81, "In49–H263": 2.07, "In67–H263": 1.84}, "broken_bonds_angstrom": {"In49–As62": 3.12}}]}}, "run_times": ["r²SCAN relaxation in our DFT code, 91 runs (261 to 263 atoms): 151 to 1,900 s each on 16 vCPUs (AMD EPYC, AMD EPYC 9755, Intel Xeon, Intel Xeon 6975P-C).", "search of the defect's forms with the learned potential PET-MAD, 6 runs (261 to 263 atoms): 217 to 314 s each on 16 vCPUs (AMD EPYC, Intel Xeon).", "r²SCAN single point with a search for lower states in our DFT code, 10 runs (261 to 263 atoms): 114 to 402 s each on 32 vCPUs (AMD EPYC, AMD EPYC 9755, Intel Xeon).", "r²SCAN rough single points on the proposed forms in our DFT code, 10 runs (261 to 263 atoms): 175 to 501 s each on 16 vCPUs (AMD EPYC, Intel Xeon, Intel Xeon 6975P-C).", "relaxations with a learned potential, and not DFT, 24 runs (261 to 263 atoms): 5 to 15 s each on one shared H100.", "HSE06 relaxation in our DFT code, 15 runs (261 to 263 atoms): 267 to 1,029 s each on 32 vCPUs (AMD EPYC, AMD EPYC 9755, Intel Xeon).", "HSE06 single point with a search for lower states in our DFT code (262 atoms): 55 s on one H200.", "HSE06 single point with a search for lower states in our DFT code, 8 runs (261 to 262 atoms): 55 to 67 s each on one H100.", "r²SCAN relaxation in our DFT code, 20 runs (261 to 262 atoms): 13 to 25 s each on one H100.", "r²SCAN single point with a search for lower states in our DFT code, 3 runs (262 atoms): 15 to 18 s each on one H100.", "HSE06 relaxation in our DFT code, 5 runs (262 atoms): 20 to 45 s each on one H100.", "HISS single point with a search for lower states in our DFT code, 9 runs (261 to 262 atoms): 69 to 74 s each on one H100.", "TASK single point with a search for lower states in our DFT code, 8 runs (261 to 262 atoms): 15 to 22 s each on one H100.", "TASK single point with a search for lower states in our DFT code (262 atoms): 143 s on 32 vCPUs (AMD EPYC).", "r²SCAN displacements of hydrogen in our DFT code (262 atoms): 1,078 s on 16 vCPUs (AMD EPYC 9755).", "HSE06 single point with a search for lower states in our DFT code, 3 runs (263 atoms): 969 to 1,308 s each on 60 vCPUs (AMD EPYC, Intel Xeon)."]}